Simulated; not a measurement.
{"formula": "Ca2Ni3CuSi2", "space_group": "P3m1", "property": "surface energy and work function", "of": {"face": "(1 0 -1 1)", "terminations": ["Si, with Ni at 0.46 Å beneath it as cut", "Ni, with Cu at 0.52 Å beneath it as cut"]}, "method": {"name": "r²SCAN on a slab", "program": "dft", "known_error": "In our r²SCAN tests, work functions were 0.2 eV too low on average and up to 0.7 (37 faces of 16 crystals), and five elements' mean surface energies within 21% of measurement; compounds' are untested."}, "notes": ["The slab has no spin, so any moment that Ni would take up at the face is left out.", "The surface stress is rough: in our test on one face of a metal, it went from 0.8 to 1.9 N/m with the mesh and the thickness.", "The slab's two sides differ, so its energy and stress are their means, and any pair of numbers is in the order of the terminations.", "The slab is bare and stoichiometric. A learned potential (PET-OMat) chose its cut and starting positions, from which r²SCAN relaxed it, with its middle held. A reconstruction may have been missed, and no other thickness was tried."], "values": {"mean_surface_energy_J_per_m2": 1.62, "work_function_eV": [4.18, 3.65], "mean_tensile_surface_stress_averaged_over_directions_N_per_m": 0.9, "outer_atoms_move_out_from_slab_middle_A": [{"Si": -0.15}, {"Ni": -0.15}]}, "structure": {"cell": {"a": 3.986, "c": 9.865}, "sites": [["Ca", "1a", 0, 0, 0], ["Ca", "1b", "1/3", "2/3", 0.4948], ["Ni", "1a", 0, 0, 0.2825], ["Ni", "1a", 0, 0, 0.7111], ["Ni", "1b", "1/3", "2/3", 0.2065], ["Cu", "1b", "1/3", "2/3", 0.7901], ["Si", "1c", "2/3", "1/3", 0.2447], ["Si", "1c", "2/3", "1/3", 0.7321]], "relaxed_in": "r²SCAN", "starting_structure": "a calculated one from the Open Quantum Materials Database", "slab": {"atoms": 32, "thickness_A": 13.0, "surface_cell": {"a": 3.99, "b": 10.64, "gamma": 79.2}}}, "ground_state": {"method": "r²SCAN", "program": "dft", "energy_above_hull_meV_per_atom": 6, "magnetic_order": "none"}, "notes_on_the_results": {"notes": ["The cut breaks 12.0 Ca–Ni (3.07 to 3.14 Å), 9.6 Ca–Si (3.28 to 3.37 Å), 7.2 Ni–Si (2.31 to 2.33 Å), 4.8 Cu–Si (2.37 Å), 4.8 Ni–Ni (2.42 Å), 2.4 Ca–Cu (3.10 Å) and 2.4 Ni–Cu (2.43 Å) bonds per nm², besides 2.4 Ca–Si (3.50 Å) contacts, for the two new faces together.", "Another cut of this face gives 1.61 J/m², as the mean of its two sides."]}, "run_times": {"this_property": ["The learned potential PET-OMat, first guess at the structure, which DFT may not use (8 atoms): 9 s on 4 vCPUs (AMD EPYC).", "The learned potential PET-OMat, screening and relaxations of candidate slabs, 3 runs (at most 112 atoms): from 61 s (1 face) to 4.0 min (13 faces) on 16 vCPUs (AMD EPYC), summing to 6.2 min.", "r²SCAN relaxation in a fixed cell, 6 runs (cell with vacuum): from 14 s (16 atoms, 100 k-points, 4 steps) to 2.8 min (64 atoms, 20 k-points, 5 steps) on 16 vCPUs (AMD EPYC), summing to 8.8 min.", "r²SCAN single point, 11 runs: from 13 s (16 atoms, 196 k-points, cell with vacuum) to 4.6 min (48 atoms, 42 k-points, cell with vacuum) on 16 vCPUs, summing to 19 min.", "r²SCAN single point (8 atoms, 1,372 k-points): 46 s on 4 vCPUs (Intel Xeon).", "Together these used 9.0 vCPU-hours.", "These runs were for 6 cuts of its faces together."]}}